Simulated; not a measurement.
{"series": "elimination from an adsorbed fragment, as the site changes (reaction: SiH₃* + H* → SiH₂* + H₂(g); crystal: Si; face: (001)-2×1; cover of the other sites: H)", "what_changes": "the site", "about": "These values are gathered from the members' own records, and the series may have further members that aren't given here. A pair of members is compared in the methods that have both. The methods disagree on it if two put it in opposite orders, each by more than any stated margin, and it's otherwise too close to tell if one is within that margin. Signs are counted likewise. A percentage is null where the mean size is within the margin. Agreement between methods doesn't show that they're right.", "quantities": [{"quantity": "the barrier from the lowest earlier minimum on the surface to the saddle, in eV", "methods_and_checks": [{"for": ["at neighbouring atoms of two dimers in one row (Si–SiH₃ and Si–H)"], "about": "Plane-wave PAW DFT on slabs in the DFT code, with no zero-point terms. A learned potential proposed the structures, r²SCAN+rVV10 converged them, and any other method is a single point on those. This sort of step hasn't been checked against measurements. Where 17 of our saddles' energies from the gas were set against experiments, mostly for small molecules on silicon and metals, r²SCAN+rVV10 was off by 0.38 eV on average (70% of their mean size), and too low in 16. On the same structures the error was 0.30 eV (55%) in rev-vdW-DF2, 0.28 eV (51%) in RPBE. RPBE has no dispersion term, so can put a state that dispersion binds, as it does a large adsorbed molecule, far too high. The methods' agreement is therefore also counted without it. A value “on a cluster” is a hybrid's on the slab, corrected to the named method on a cluster that is cut from it, and so isn't independent of that hybrid's."}, {"for": ["at the two atoms of one dimer (Si–SiH₃ and Si–H)"], "about": "Plane-wave PAW DFT on slabs in the DFT code, with no zero-point terms. A learned potential proposed the structures, r²SCAN+rVV10 converged them, and any other method is a single point on those. This sort of step hasn't been checked against measurements. Where 17 of our saddles' energies from the gas were set against experiments, mostly for small molecules on silicon and metals, r²SCAN+rVV10 was off by 0.38 eV on average (70% of their mean size), and too low in 16. On the same structures the error was 0.30 eV (55%) in rev-vdW-DF2, 0.28 eV (51%) in RPBE. RPBE has no dispersion term, so can put a state that dispersion binds, as it does a large adsorbed molecule, far too high. The methods' agreement is therefore also counted without it."}], "members": [{"member": "at neighbouring atoms of two dimers in one row (Si–SiH₃ and Si–H)", "r²SCAN+rVV10": 3.13, "CCSD(T) on a cluster": 3.55, "HSE06-D3(BJ)": 3.14, "rev-vdW-DF2": 2.97, "RPBE": 3.03, "ωB97M-V": 3.51}, {"member": "at the two atoms of one dimer (Si–SiH₃ and Si–H)", "note": "Its own record lists a doubt.", "r²SCAN+rVV10": 2.74, "HSE06-D3(BJ)": 2.75, "rev-vdW-DF2": 2.6, "RPBE": 2.62, "ωB97M-V": 3.19}], "agreement": {"margin": 0.03, "all methods but CCSD(T) on a cluster and RPBE": {"on_each_member's_sign": {"agree": 2, "disagree": 0}, "on_each_pair's_order": {"agree": 1, "disagree": 0}}, "all methods": {"on_each_member's_sign": {"agree": 2, "disagree": 0}, "on_each_pair's_order": {"agree": 1, "disagree": 0}}, "HSE06-D3(BJ) against r²SCAN+rVV10": {"on_each_member's_sign": {"agree": 2, "disagree": 0}, "on_each_pair's_order": {"agree": 1, "disagree": 0}, "mean_difference": 0.01, "mean_absolute_difference_as_percent_of_the_mean_size": 0.3, "mean_absolute_difference_in_changes_between_members_as_percent_of_their_mean_size": 0.0}, "rev-vdW-DF2 against r²SCAN+rVV10": {"on_each_member's_sign": {"agree": 2, "disagree": 0}, "on_each_pair's_order": {"agree": 1, "disagree": 0}, "mean_difference": -0.15, "mean_absolute_difference_as_percent_of_the_mean_size": 5.1, "mean_absolute_difference_in_changes_between_members_as_percent_of_their_mean_size": 5.1}, "ωB97M-V against r²SCAN+rVV10": {"on_each_member's_sign": {"agree": 2, "disagree": 0}, "on_each_pair's_order": {"agree": 1, "disagree": 0}, "mean_difference": 0.415, "mean_absolute_difference_as_percent_of_the_mean_size": 14.1, "mean_absolute_difference_in_changes_between_members_as_percent_of_their_mean_size": 17.9}, "RPBE against r²SCAN+rVV10": {"on_each_member's_sign": {"agree": 2, "disagree": 0}, "on_each_pair's_order": {"agree": 1, "disagree": 0}, "mean_difference": -0.11, "mean_absolute_difference_as_percent_of_the_mean_size": 3.7, "mean_absolute_difference_in_changes_between_members_as_percent_of_their_mean_size": 5.1}}}, {"quantity": "the largest rise on the whole way from the reactants to the products, any desorption included, in eV", "methods_and_checks": [{"for": ["at neighbouring atoms of two dimers in one row (Si–SiH₃ and Si–H)"], "about": "Plane-wave PAW DFT on slabs in the DFT code, with no zero-point terms. A learned potential proposed the structures, r²SCAN+rVV10 converged them, and any other method is a single point on those. This sort of step hasn't been checked against measurements. Where 17 of our saddles' energies from the gas were set against experiments, mostly for small molecules on silicon and metals, r²SCAN+rVV10 was off by 0.38 eV on average (70% of their mean size), and too low in 16. On the same structures the error was 0.30 eV (55%) in rev-vdW-DF2, 0.28 eV (51%) in RPBE. RPBE has no dispersion term, so can put a state that dispersion binds, as it does a large adsorbed molecule, far too high. The methods' agreement is therefore also counted without it. A value “on a cluster” is a hybrid's on the slab, corrected to the named method on a cluster that is cut from it, and so isn't independent of that hybrid's."}, {"for": ["at the two atoms of one dimer (Si–SiH₃ and Si–H)"], "about": "Plane-wave PAW DFT on slabs in the DFT code, with no zero-point terms. A learned potential proposed the structures, r²SCAN+rVV10 converged them, and any other method is a single point on those. This sort of step hasn't been checked against measurements. Where 17 of our saddles' energies from the gas were set against experiments, mostly for small molecules on silicon and metals, r²SCAN+rVV10 was off by 0.38 eV on average (70% of their mean size), and too low in 16. On the same structures the error was 0.30 eV (55%) in rev-vdW-DF2, 0.28 eV (51%) in RPBE. RPBE has no dispersion term, so can put a state that dispersion binds, as it does a large adsorbed molecule, far too high. The methods' agreement is therefore also counted without it."}], "members": [{"member": "at neighbouring atoms of two dimers in one row (Si–SiH₃ and Si–H)", "r²SCAN+rVV10": 3.13, "CCSD(T) on a cluster": 3.55, "HSE06-D3(BJ)": 3.14, "rev-vdW-DF2": 2.97, "RPBE": 3.03, "ωB97M-V": 3.51}, {"member": "at the two atoms of one dimer (Si–SiH₃ and Si–H)", "note": "Its own record lists a doubt.", "r²SCAN+rVV10": 2.74, "HSE06-D3(BJ)": 2.75, "rev-vdW-DF2": 2.64, "RPBE": 2.62, "ωB97M-V": 3.19}], "agreement": {"margin": 0.03, "all methods but CCSD(T) on a cluster and RPBE": {"on_each_member's_sign": {"agree": 2, "disagree": 0}, "on_each_pair's_order": {"agree": 1, "disagree": 0}}, "all methods": {"on_each_member's_sign": {"agree": 2, "disagree": 0}, "on_each_pair's_order": {"agree": 1, "disagree": 0}}, "HSE06-D3(BJ) against r²SCAN+rVV10": {"on_each_member's_sign": {"agree": 2, "disagree": 0}, "on_each_pair's_order": {"agree": 1, "disagree": 0}, "mean_difference": 0.01, "mean_absolute_difference_as_percent_of_the_mean_size": 0.3, "mean_absolute_difference_in_changes_between_members_as_percent_of_their_mean_size": 0.0}, "rev-vdW-DF2 against r²SCAN+rVV10": {"on_each_member's_sign": {"agree": 2, "disagree": 0}, "on_each_pair's_order": {"agree": 1, "disagree": 0}, "mean_difference": -0.13, "mean_absolute_difference_as_percent_of_the_mean_size": 4.4, "mean_absolute_difference_in_changes_between_members_as_percent_of_their_mean_size": 15.4}, "ωB97M-V against r²SCAN+rVV10": {"on_each_member's_sign": {"agree": 2, "disagree": 0}, "on_each_pair's_order": {"agree": 1, "disagree": 0}, "mean_difference": 0.415, "mean_absolute_difference_as_percent_of_the_mean_size": 14.1, "mean_absolute_difference_in_changes_between_members_as_percent_of_their_mean_size": 17.9}, "RPBE against r²SCAN+rVV10": {"on_each_member's_sign": {"agree": 2, "disagree": 0}, "on_each_pair's_order": {"agree": 1, "disagree": 0}, "mean_difference": -0.11, "mean_absolute_difference_as_percent_of_the_mean_size": 3.7, "mean_absolute_difference_in_changes_between_members_as_percent_of_their_mean_size": 5.1}}}, {"quantity": "the reaction energy, in eV", "methods_and_checks": [{"for": ["at neighbouring atoms of two dimers in one row (Si–SiH₃ and Si–H)"], "about": "Plane-wave PAW DFT on slabs in the DFT code, with no zero-point terms. A learned potential proposed the structures, r²SCAN+rVV10 converged them, and any other method is a single point on those. This sort of step hasn't been checked against measurements. Where 17 of our saddles' energies from the gas were set against experiments, mostly for small molecules on silicon and metals, r²SCAN+rVV10 was off by 0.38 eV on average (70% of their mean size), and too low in 16. On the same structures the error was 0.30 eV (55%) in rev-vdW-DF2, 0.28 eV (51%) in RPBE. RPBE has no dispersion term, so can put a state that dispersion binds, as it does a large adsorbed molecule, far too high. The methods' agreement is therefore also counted without it. A value “on a cluster” is a hybrid's on the slab, corrected to the named method on a cluster that is cut from it, and so isn't independent of that hybrid's."}, {"for": ["at the two atoms of one dimer (Si–SiH₃ and Si–H)"], "about": "Plane-wave PAW DFT on slabs in the DFT code, with no zero-point terms. A learned potential proposed the structures, r²SCAN+rVV10 converged them, and any other method is a single point on those. This sort of step hasn't been checked against measurements. Where 17 of our saddles' energies from the gas were set against experiments, mostly for small molecules on silicon and metals, r²SCAN+rVV10 was off by 0.38 eV on average (70% of their mean size), and too low in 16. On the same structures the error was 0.30 eV (55%) in rev-vdW-DF2, 0.28 eV (51%) in RPBE. RPBE has no dispersion term, so can put a state that dispersion binds, as it does a large adsorbed molecule, far too high. The methods' agreement is therefore also counted without it."}], "members": [{"member": "at neighbouring atoms of two dimers in one row (Si–SiH₃ and Si–H)", "r²SCAN+rVV10": 1.25, "CCSD(T) on a cluster": 1.38, "HSE06-D3(BJ)": 1.3, "rev-vdW-DF2": 1.13, "RPBE": 1.06, "ωB97M-V": 1.42}, {"member": "at the two atoms of one dimer (Si–SiH₃ and Si–H)", "note": "Its own record lists a doubt.", "r²SCAN+rVV10": 1.35, "HSE06-D3(BJ)": 1.44, "rev-vdW-DF2": 1.3, "RPBE": 1.2, "ωB97M-V": 1.55}], "agreement": {"margin": 0.03, "all methods but CCSD(T) on a cluster and RPBE": {"on_each_member's_sign": {"agree": 2, "disagree": 0}, "on_each_pair's_order": {"agree": 1, "disagree": 0}}, "all methods": {"on_each_member's_sign": {"agree": 2, "disagree": 0}, "on_each_pair's_order": {"agree": 1, "disagree": 0}}, "HSE06-D3(BJ) against r²SCAN+rVV10": {"on_each_member's_sign": {"agree": 2, "disagree": 0}, "on_each_pair's_order": {"agree": 1, "disagree": 0}, "mean_difference": 0.07, "mean_absolute_difference_as_percent_of_the_mean_size": 5.4, "mean_absolute_difference_in_changes_between_members_as_percent_of_their_mean_size": 40.0}, "rev-vdW-DF2 against r²SCAN+rVV10": {"on_each_member's_sign": {"agree": 2, "disagree": 0}, "on_each_pair's_order": {"agree": 1, "disagree": 0}, "mean_difference": -0.085, "mean_absolute_difference_as_percent_of_the_mean_size": 6.5, "mean_absolute_difference_in_changes_between_members_as_percent_of_their_mean_size": 70.0}, "ωB97M-V against r²SCAN+rVV10": {"on_each_member's_sign": {"agree": 2, "disagree": 0}, "on_each_pair's_order": {"agree": 1, "disagree": 0}, "mean_difference": 0.185, "mean_absolute_difference_as_percent_of_the_mean_size": 14.2, "mean_absolute_difference_in_changes_between_members_as_percent_of_their_mean_size": 30.0}, "RPBE against r²SCAN+rVV10": {"on_each_member's_sign": {"agree": 2, "disagree": 0}, "on_each_pair's_order": {"agree": 1, "disagree": 0}, "mean_difference": -0.17, "mean_absolute_difference_as_percent_of_the_mean_size": 13.1, "mean_absolute_difference_in_changes_between_members_as_percent_of_their_mean_size": 40.0}}}]}